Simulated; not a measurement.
{"material": "amorphous Ga₅₀Si₃₀W₂₀ oxide", "nominal_atomic_percent": {"Ga": 16.95, "O": 66.1, "Si": 10.17, "W": 6.78}, "how_its_cells_were_made": "The learned potential PET-MAD-S 1.6 cooled 6 melts of about 100 atoms (starting temperature 3500 to 4100 K) at 77 to 91 K/ps, with its pressure corrected to DFT's, to 45% of their starting temperature, and then to 300 K in a few ps. VASP, in r²SCAN+rVV10 without spin, then relaxed each glass's atoms and volume at 0 K. Springs kept the hot anions from pairing. So fast a quench leaves more disorder than a real glass has, and the composition may really crystallise or unmix.", "cell": "Number 6 of 6. One cell's values scatter about the glass's.", "atoms_in_the_cell": {"Ga": 18, "O": 68, "Si": 10, "W": 7}, "structure": {"method": "A learned potential's quench, last relaxed in r²SCAN+rVV10 by our DFT code.", "cubic_cell_side_angstrom": 11.399, "positions_angstrom": {"Ga": [[6.27, 3.67, 7.09], [10.34, 2.77, 11.23], [2.65, 7.37, 1.42], [1.96, 6.11, 5.92], [0.9, 10.46, 2.81], [8.68, 7.86, 7.8], [10.69, 2.3, 2.93], [7.43, 4.13, 10.38], [10.18, 5.07, 8.92], [10.25, 11.05, 10.02], [2.61, 8.44, 4.12], [7.69, 0.71, 10.81], [7.89, 5.74, 3.25], [10.68, 0.64, 5.13], [7.69, 3.24, 1.91], [5.33, 1.78, 0.7], [5.98, 6.21, 0.95], [6.45, 6.4, 9.01]], "O": [[1.87, 10.21, 4.52], [0.4, 3.68, 2.93], [6.4, 7.01, 2.66], [4.59, 5.04, 1.11], [9.48, 1.2, 10.78], [2.13, 11.17, 9.61], [2.89, 4.92, 9.52], [9.58, 6.36, 3.72], [6.75, 5.85, 10.75], [0.16, 3.95, 8.46], [9.9, 5.65, 1.22], [5.11, 5.01, 3.67], [9.46, 2.64, 1.58], [1.97, 5.45, 4.22], [11.31, 0.62, 3.35], [2.51, 2.31, 8.57], [11.3, 10.08, 11.12], [9.11, 7.92, 5.96], [1.62, 5.7, 1.68], [2.3, 7.04, 10.94], [10.93, 6.28, 10.1], [8.4, 10.41, 10.28], [9.7, 4.4, 5.69], [0.75, 1.58, 11.07], [1.89, 0.03, 1.51], [6.76, 4.47, 8.7], [4.51, 7.88, 0.71], [7.99, 3.76, 3.71], [0.54, 9.73, 6.81], [7.41, 5.0, 1.61], [9.24, 3.93, 10.11], [6.56, 11.14, 6.67], [9.77, 9.2, 8.26], [9.3, 8.43, 0.32], [4.66, 6.8, 9.03], [2.43, 4.41, 6.67], [7.0, 2.63, 0.07], [0.28, 4.04, 0.02], [10.75, 9.65, 2.27], [10.75, 0.14, 8.39], [6.77, 8.95, 0.26], [0.91, 0.81, 5.93], [2.02, 8.83, 2.43], [3.04, 3.6, 2.65], [3.73, 7.22, 3.07], [7.62, 2.82, 6.23], [5.42, 7.31, 5.06], [0.31, 7.68, 0.83], [3.77, 10.47, 0.04], [5.01, 9.97, 2.52], [4.64, 10.93, 8.81], [7.02, 1.15, 9.12], [6.84, 7.2, 7.35], [9.69, 10.86, 6.04], [5.57, 2.78, 2.23], [7.59, 5.89, 5.17], [0.1, 6.48, 5.82], [1.73, 6.58, 7.99], [2.97, 8.83, 8.91], [3.62, 1.78, 0.02], [2.7, 7.75, 5.73], [5.42, 5.14, 6.51], [6.2, 0.17, 0.46], [5.16, 2.18, 7.27], [2.91, 10.76, 7.0], [9.34, 6.07, 7.67], [9.68, 2.1, 4.57], [7.79, 7.88, 9.51]], "Si": [[4.55, 4.1, 2.42], [8.68, 3.28, 5.13], [1.73, 4.57, 2.95], [10.5, 10.32, 7.34], [3.09, 10.39, 8.56], [5.11, 6.65, 3.63], [1.57, 10.75, 6.06], [8.11, 8.88, 10.75], [6.31, 6.38, 6.04], [10.76, 9.0, 0.81]], "W": [[1.98, 3.91, 8.32], [5.12, 9.64, 0.85], [2.21, 0.62, 11.28], [9.78, 6.3, 5.53], [11.38, 5.83, 0.42], [5.81, 0.63, 7.9], [2.9, 6.98, 9.26]]}}, "density": {"method": "The volume that VASP's r²SCAN+rVV10 gave after the learned potential's quench.", "known_error": "It was 4% from the measured density (root mean square) in 45 oxide glasses and dense films.", "g_per_cm3": 4.38}, "thermal_conductivity": {"method": "Calculated by the harmonic theory of Allen and Feldman, in r²SCAN+rVV10 without spin, by our plane-wave PAW DFT code. That relaxed the cell's atoms again at its volume, to 0.003 eV/Å, and found its force constants by perturbation theory, at 500 eV and Γ. They were interpolated to 4×4×4 wavevectors, with the long-ranged forces of the Born charges. A mode's diffusivity sums its couplings to the others by the heat flux, and we gave that sum's delta function a Gaussian's standard deviation of 1.1 meV, which is four spacings of the lower half of the modes. The modes have Bose–Einstein statistics, and the structure is frozen at every temperature. Anharmonicity, the long free paths of sound waves, any electrons' heat and a film's interfaces are left out.", "known_error": "It usually reads low, and it failed its check on films. For about 55 bulk oxide glasses at room temperature, it gave a median 0.8 of the measured value, and 0.65 to 1.1 for eight in ten. About a quarter of those were measured as diffusivities, which we multiplied by our own heat capacities. For 19 oxide and nitride films the median was 0.8 too, but that range was 0.5 to 1.6, and it predicted the changes between one laboratory's films no better than assuming none. In–Zn and In–Ga–Zn oxides read 0.45 to 0.75, and no oxide of Hf or Zr could be checked. Other temperatures are nearly unchecked, and the cold values can be much lower still, as Si₃N₄'s was at 100 K.", "cautions": ["Some of these results are doubtful; see the notes after them."], "at_300_k_w_per_m_k": 0.579, "along_x_y_and_z_at_300_k_w_per_m_k": [0.583, 0.54, 0.613], "by_temperature_w_per_m_k": {"100 K": 0.335, "150 K": 0.436, "200 K": 0.501, "250 K": 0.546, "300 K": 0.579, "400 K": 0.623, "500 K": 0.651, "600 K": 0.668}, "notes_on_the_results": {"cautions": ["In this cell, some interpolated modes away from Γ are imaginary, and are left out."]}}, "dielectric_response": {"method": "Perturbation theory in r²SCAN+rVV10 by our DFT code, on a shifted 2×2×2 mesh, with the ions' part from the harmonic modes at Γ. One soft mode can dominate that part in a cell.", "known_error": "These weren't themselves checked against measurements. In 356 oxide cells both constants were a median 2% above those of a method in VASP, whose static constant erred by about 25% against measured oxides. That one was 1.6 to 1.8 times too high for five of nine films with much La or Zr, and only 0.4 to 0.6 of the four highest measured constants, those of Nb₂O₅, SrTa₂O₆, LaLuO₃ and a bismuth borate.", "electronic_dielectric_constant": 2.94, "static_dielectric_constant": 12.6, "mean_born_charges_e": {"Ga": 3.01, "O": -1.77, "Si": 3.36, "W": 4.66}}, "run_times": ["r²SCAN+rVV10 relaxation, perturbation theory with a field and Allen–Feldman sums in our DFT code (103 atoms): 573 s on 16 vCPUs (AMD EPYC)."]}